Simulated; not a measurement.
{"formula": "In2VF4", "space_group": "Pbam", "property": "band gap", "method": {"name": "HSE06, without phonons or spin–orbit coupling", "program": "dft", "known_error": "In our tests on 44 magnetic insulators of 3d metals, HSE06 missed the measured gap, mostly an edge of absorption, by 0.7 eV on average, and was usually too wide."}, "notes": ["Those differ slightly, which adds to the error of any difference between the runs, and can by itself fail a check.", "Whether the gap is direct is judged in the zone of the magnetic cell, which is twice as large as the crystal's primitive cell and folds its bands.", "HSE06 can hold up moments and open a false gap in a compound that is really a metal, as many with one d electron or a mixed valence are.", "HSE06 with spin–orbit coupling isn't set up here for magnets.", "Spin–orbit coupling, which is left out, may change this gap.", "The remaining notes are on the crystal's structure and ground state.", "r²SCAN+U can choose the wrong magnetic order, or give one to a crystal that really has none."], "caution": "The crystal's structure or ground state is in some doubt; see the notes after the results.", "values": {"band_gap_eV": 0.27, "gap_type": "direct", "least_direct_gap_eV": 0.27, "band_gap_with_spin_orbit_eV": null, "sizes_of_the_largest_moments_within_atomic_spheres_μB": {"V": 2.25}}, "structure": {"cell": {"a": 8.475, "b": 9.231, "c": 3.233}, "sites": [["In", "4g", 0.1415, 0.3449, 0], ["V", "2b", 0, 0, 0.5], ["F", "4g", 0.1333, 0.0802, 0], ["F", "4h", 0.1479, 0.8218, 0.5]], "relaxed_in": "r²SCAN+U (U = 1 eV on V)", "starting_structure": "a calculated one from the Alexandria database"}, "ground_state": {"method": "r²SCAN+U", "program": "dft", "energy_above_hull_meV_per_atom": 83, "band_gap_eV": 0.0, "magnetic_order": "antiferromagnetic"}, "notes_on_the_results": {"notes": ["The remaining notes are on the crystal's structure and ground state.", "The crystal comes out as a metal with its U, which suits insulators: a U favours moments, and an order of charges or orbitals that would open a gap can be missed."]}, "run_times": {"this_property": ["HSE06 single point with band energies, 2 runs (28 atoms, 54 k-points, spin-polarised): 1.7 min (bands at 5 k-points) and 2.3 min (bands at 9 k-points) on 32 vCPUs (AMD EPYC).", "PBEsol+U single point, 2 runs (28 atoms, 8 k-points, spin-polarised): 18 s each on 4 vCPUs (AMD EPYC).", "PBEsol+U search for the lowest filling of the orbitals (28 atoms, 8 k-points, spin-polarised, light settings): 63 s on 4 vCPUs (AMD EPYC).", "HSE06 single point with band energies (28 atoms, 54 k-points, bands at 9 k-points, spin-polarised): 18 min on 32 vCPUs (AMD EPYC).", "Together these used 12 vCPU-hours."]}}